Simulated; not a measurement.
{"formula": "ErAgPb", "space_group": "P-62m", "property": "surface energy and work function", "of": {"face": "(1 1 -2 1)", "terminations": ["AgPb, with Er at 0.43 Å beneath it as cut", "2 Pb, with 2 Er at 0.21 Å beneath it as cut"]}, "method": {"name": "r²SCAN on a slab", "program": "our DFT code", "known_error": "In our r²SCAN tests, work functions were 0.2 eV too low on average and up to 0.7 (37 faces of 16 crystals), and five elements' mean surface energies within 21% of measurement; compounds' are untested."}, "notes": ["The surface stress is rough: in our test on one face of a metal, it went from 0.8 to 1.9 N/m with the mesh and the thickness.", "The cut breaks 11.9 Er–Ag (3.31 to 3.56 Å), 9.3 Er–Pb (3.16 to 3.18 Å), 6.6 Ag–Pb (2.86 to 2.90 Å), 5.3 Er–Er (3.85 Å) and 2.7 Ag–Ag (3.19 Å) bonds per nm², for the two new faces together.", "The slab's two sides differ, so its energy and stress are their means, and any pair of numbers is in the order of the terminations.", "The slab is bare and stoichiometric. A learned potential (PET-OMat) chose its cut and starting positions, from which r²SCAN relaxed it, with its middle held. A reconstruction may have been missed, and no other thickness was tried.", "The values leave out spin–orbit coupling.", "The remaining notes are on the crystal's structure and ground state.", "A real form can lie above another if it is made at high pressure or temperature. DFT can also misrank two forms, as r²SCAN puts rutile above anatase, and hcp Co above bcc.", "Er is calculated as trivalent, with its 4f electrons held in the core, so their moment and levels are left out. Its PAW file is pslibrary's, regenerated with an added f projector that was set by agreement with VASP.", "The ground state's values with spin–orbit coupling are our DFT code's without it, plus the changes that VASP finds in r²SCAN, since our DFT code can't add it with our PAW files that hold 4f electrons in the core."], "caution": "The crystal's structure or ground state is in some doubt; see the notes after the results.", "structure": {"cell": {"a": 7.456, "c": 4.486}, "sites": [["Er", "3f", 0.4267, 0, 0], ["Ag", "3g", 0.7527, 0, 0.5], ["Pb", "1a", 0, 0, 0], ["Pb", "2d", "1/3", "2/3", 0.5]], "relaxed_in": "r²SCAN", "starting_structure": "a calculated one from the Materials Project", "slab": {"atoms": 36, "thickness_A": 11.5, "surface_cell": {"a": 8.7, "b": 8.7, "gamma": 95.8}}}, "values": {"mean_surface_energy_J_per_m2": 0.97, "work_function_eV": [3.88, 4.08], "mean_tensile_surface_stress_averaged_over_directions_N_per_m": 0.7, "outer_atoms_move_out_from_slab_middle_A": [{"Ag": -0.37, "Pb": 0.15}, {"Pb": 0.24}]}, "ground_state": {"method": "r²SCAN", "program": "our DFT code", "energy_above_hull_meV_per_atom": 23, "magnetic_order_without_4f_moments": "none"}, "notes_on_the_results": {"notes": ["Another cut of this face gives 1.04 J/m², as the mean of its two sides.", "The remaining notes are on the crystal's structure and ground state.", "The crystal lies 23 meV per atom above another structure of this formula, one built by analogy with a form of HoAgPb, in space group P6_3mc."]}, "run_times": {"this_property": ["The learned potential PET-OMat, first guess at the structure, which DFT may not use (9 atoms): 10 s on 4 vCPUs (Intel Xeon).", "The learned potential PET-OMat, screening and relaxations of candidate slabs, 3 runs (at most 112 atoms): from 41 s (1 face) to 5.2 min (11 faces) on 16 vCPUs (AMD EPYC), summing to 7.3 min.", "Our DFT code, r²SCAN relaxation in a fixed cell, 6 runs (cell with vacuum): from 24 s (27 atoms, 25 k-points, 4 steps) to 22 min (72 atoms, 15 k-points, 13 steps) on 16 vCPUs (Intel Xeon), summing to 28 min.", "Our DFT code, r²SCAN single point, 8 runs: from 48 s (18 atoms, 616 k-points) to 9.3 min (72 atoms, 28 k-points, cell with vacuum) on 16 vCPUs, summing to 21 min.", "Our DFT code, r²SCAN single point, 3 runs (9 atoms): from 65 s (960 k-points) to 4.6 min (1,127 k-points) on 4 vCPUs (Intel Xeon), summing to 9.7 min.", "Together these used 16 vCPU-hours.", "These runs were for 6 cuts of its faces together."]}}